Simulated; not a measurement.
{"formula": "BaIrCuGa2", "space_group": "P4/mmm", "property": "electric field gradients and quadrupole couplings", "method": {"name": "r²SCAN", "program": "dft", "known_error": "These runs use's own PAW data, which differ from the ground state's."}, "notes": ["The gradients are for atoms at rest. Vzz is the tensor's principal value of largest size. A coupling is the size of eQVzz/h, for the isotope's tabulated quadrupole moment Q (Stone, IAEA, INDC(NDS)-0833, 2021).", "Spin–orbit coupling is left out, which can move the gradients at and beside Ir. In our tests it moved some heavy elements' by next to nothing, and Bi's in Bi₂Se₃ by over half."], "caution": "Some of these results are doubtful; see the notes after them.", "values": {"sites": {"Ba": {"Vzz_1e21_V_per_m2": 3.39, "asymmetry": 0.0, "isotope": "137Ba", "quadrupole_coupling_size_MHz": 19.3, "highest_NQR_line_MHz": 9.66}, "Ir": {"Vzz_1e21_V_per_m2": -5.42, "asymmetry": 0.0, "Vzz_axis": "along c (towards a neighbouring Cu)", "isotope": "191Ir", "quadrupole_coupling_size_MHz": 107, "highest_NQR_line_MHz": 53.5}, "Cu": {"Vzz_1e21_V_per_m2": -12.6, "asymmetry": 0.0, "isotope": "63Cu", "quadrupole_coupling_size_MHz": 67.0, "highest_NQR_line_MHz": 33.5}, "Ga": {"Vzz_1e21_V_per_m2": -23.9, "asymmetry": 0.2, "isotope": "69Ga", "quadrupole_coupling_size_MHz": 98.7, "highest_NQR_line_MHz": 49.7}}}, "structure": {"cell": {"a": 4.737, "c": 5.072}, "sites": [["Ba", "1a", 0, 0, 0], ["Ir", "1d", 0.5, 0.5, 0.5], ["Cu", "1c", 0.5, 0.5, 0], ["Ga", "2e", 0, 0.5, 0.5]], "relaxed_in": "r²SCAN", "starting_structure": "a calculated one from the Alexandria database"}, "ground_state": {"method": "r²SCAN", "program": "dft", "energy_above_hull_meV_per_atom": 75, "magnetic_order": "none"}, "notes_on_the_results": {"notes": ["By Löwdin's projections in the DFT code, Ir's d orbitals hold 8.11 electrons, and dxy + dx²−y² − (dxz + dyz)/2 − dz² is −0.24, with z along the axis of Vzz. These counts move charge from anions to cations, so they compare only between sites with like neighbours, and to about 0.03 electron. A positive imbalance makes Vzz more positive, but uneven p orbitals, which aren't counted, often outweigh it.", "The gradient at Ir is less sure than the known error says.", "At Ba, Cu and Ga, a coarser mesh of k-points may change the gradient by up to a quarter, or by 0.04 × 10²¹ V/m² where it is small."]}, "run_times": {"this_property": ["r²SCAN single point with electric field gradients (5 atoms, 3,528 k-points): 84 s on 4 vCPUs (Intel Xeon).", "r²SCAN single point with electric field gradients on a coarser k-mesh as a check (5 atoms, 1,568 k-points): 16 s on 4 vCPUs (Intel Xeon).", "r²SCAN single point (5 atoms, 768 k-points): 17 s on 4 vCPUs (AMD EPYC).", "Together these used 7.8 vCPU-minutes."]}}